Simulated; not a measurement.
{"formula": "Y12Pd6Al", "space_group": "Im-3", "property": "Bader charges", "method": {"name": "r²SCAN, with Bader's analysis of the density", "program": "our DFT code", "known_error": "In our tests on over 100 crystals, our DFT code's and VASP's mean charges of an element differed by 0.01 e in the median, and by about 0.3 e at most, in perchlorates, where our DFT code's match a calculation with all the electrons."}, "notes": ["A Bader charge is not an oxidation state: in a salt it's usually smaller, and in an alloy it also counts how the atoms share the space.", "Our own script averages the atoms' charges, and gives any maximum of the density on a bond between two like atoms of a non-metal or metalloid to those atoms.", "Electrons between the atoms, as in an electride, count as an atom's unless the density has a maximum there."], "structure": {"cell": {"a": 9.945}, "sites": [["Y", "24g", 0, 0.1822, 0.2973], ["Pd", "12e", 0.1369, 0, 0.5], ["Al", "2a", 0, 0, 0]], "relaxed_in": "r²SCAN", "starting_structure": "a calculated one from the Alexandria database"}, "values": {"mean_charges_e": {"Y": 1.27, "Pd": -2.01, "Al": -2.58}, "mean_basin_volumes_Å3": {"Y": 20.9, "Pd": 31.3, "Al": 46.6}, "electrons_outside_the_atoms_per_formula_unit": 0.56}, "ground_state": {"method": "r²SCAN", "program": "our DFT code", "energy_above_hull_meV_per_atom": 25, "magnetic_order": "none"}, "notes_on_the_results": {"notes": ["The density has maxima away from the nuclei, whose 0.56 electrons per formula unit belong to no atom."]}, "run_times": {"this_property": ["Our DFT code, r²SCAN single point with Bader charges (19 atoms, 6×6×6 k-mesh): 14 s on 16 vCPUs (AMD EPYC)."]}}